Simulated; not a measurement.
{"fragment": "CF2C(O)CC(CF3)O", "formula": "C5O2F5", "face": "Cu(111)", "about": "Part of a network of reactions for the thermal atomic layer deposition of Cu on itself. The slab was cut from the crystal at rev-vdW-DF2's lattice (a = 3.608 Å), and is 6.2 Å thick, with its lowest 50% of atoms held. In rev-vdW-DF2's tests of this slab with Cl, CO and an adatom, a finer k-mesh than the energies' moved an energy of adsorption by up to 0.02 eV (1.4%), a wider cell (where the site was the same) by 0.03 eV (2.2%), and more held layers by 0.04 eV (3.0%), where the percentages are of those energies' mean size.", "method": "Plane-wave PAW DFT. rev-vdW-DF2 made the structures and vibrations, from starts that learned potentials proposed, and r²SCAN+rVV10, optB88-vdW and RPBE are single points on those structures. optB88-vdW is close kin to rev-vdW-DF2, so their agreement shows little, and RPBE has no dispersion, so it binds large fragments too weakly. A star marks what is adsorbed. Each fragment is alone in its cell on a clean face, where a film that grows is crowded and rough. Energies are electronic, with no zero-point energy unless they say so. The slab is Cu100, with its lowest 50 atoms held, in a cell of 1.41 nm² by 25 Å, with a dipole correction. Its k-mesh is 2×2 shifted for structures and 3×3 shifted for energies, which are extrapolated from a Gaussian smearing of 0.2 eV. Each energy had a search for lower electronic states. rev-vdW-DF2's also tested for a magnet, and the other methods have spin only where it found one. Free molecules and solids were relaxed in rev-vdW-DF2 too, in cells and meshes of their own, and each method has one cutoff for them and the slab. Atoms count as bonded within 1.22 times the sum of their covalent radii plus 0.1 Å, and hollows of different stacking aren't told apart. Wavenumbers are with the slab held still, so by the reduced mass the stretch of a bond to one of its atoms is too low, by up to about half where that atom is much the lighter.", "search": "The learned potential PET-MAD relaxed 112 starts, which were made by docking it at random sites. It then tried 96 changes to the lowest. Another learned potential relaxed 144 more starts. DFT relaxed 4 of the proposed structures.", "known_errors": ["Against 9 binding energies of H, O and small molecules on Ru, Rh and Ir, derived from measurements, the mean absolute error was 0.33 eV (29% of the mean size) in rev-vdW-DF2, 0.49 (43%) in r²SCAN+rVV10, 0.33 (29%) in optB88-vdW and 0.29 (25%) in RPBE. In rev-vdW-DF2, all of them were too strong. RPBE's error is mostly that of NH₃ and two alkanes, which it binds too weakly or not at all. In rev-vdW-DF2, 7 differences between them of over 0.2 eV (0.61 on average) were 25% off, and 100% had the right sign. So rev-vdW-DF2 missed our pass mark (0.2 eV and 25%, with differences under 50% off and 85% right in sign). Trends between faces are barely tested. No measured case had a halogen, a precursor or a large ligand, or was on Mo or a compound.", "A random 75 early fragments were searched again, about three times as hard and from another seed. In rev-vdW-DF2 that found a state over 0.1 eV lower (3% of a mean formation energy) in 6 of them, by at most 0.8 eV. The larger ones among them had had about 50 to 65 starts on PET-MAD, where later ones have 112."], "first_starts_that_became_something_else_on_PET-MAD": {"cyclo[C(C(CF3)(O))C(O)CF2]*": 3, "CF2C(O)CC(CF2)O* + F*": 1}, "formation_energy_eV": {"reaction": "2 H2O(g) + 5 CH4(g) + 5 HF(g) → CF2C(O)CC(CF3)O* + 14.5 H2(g)", "rev-vdW-DF2": 10.72, "r²SCAN+rVV10": 11.11, "optB88-vdW": 10.4, "RPBE": 13.61, "range": "3.21 eV, 28% of their mean size (0.71 eV without RPBE)", "signs": "agree"}, "in_rev-vdW-DF2": {"bonded": "O to 1 Cu (×2); C to 1 Cu (×2); C to 2 Cu", "bonds_to_the_slab_Å": {"O1–Cu(s)": [2.0], "C2–Cu(s)": [2.24], "C3–Cu(s)": [1.99, 2.13], "O5–Cu(s)": [1.99], "C10–Cu(s)": [2.18]}, "own_bonds_Å": {"O1–C2": 1.29, "C2–C3": 1.48, "C3–C4": 1.4, "C4–O5": 1.28, "C4–C6": 1.54, "C6–F7": 1.35, "C6–F8": 1.35, "C6–F9": 1.35, "C2–C10": 1.45, "C10–F11": 1.34, "C10–F12": 1.35}, "bader_charge_e": -1.32, "bader_charges_e": {"O1": -1.08, "C2": 0.76, "C3": -0.35, "C4": 0.79, "O5": -1.1, "C6": 1.76, "F7": -0.62, "F8": -0.62, "F9": -0.62, "C10": 1.03, "F11": -0.63, "F12": -0.64}, "work_function_eV": {"clean": 5.04, "with_it": 5.68}, "d_band_centre_of_the_bonded_atoms_when_clean_eV": -2.45, "largest_move_of_a_slab_atom_Å": 0.21, "wavenumbers_cm-1": "21 35 53 59 101 103 107 134 153 167 246 260 266 302 373 417 458 465 491 524 550 581 636 665 689 742 830 1032 1081 1113 1126 1154 1253 1295 1337 1419", "poses_and_their_eV_above_it_on_the_structures_mesh": [["O to 1 Cu (×2); C to 1 Cu (×2); C to 2 Cu", 0.0], ["O to 1 Cu (×2); C to 1 Cu (×2); C to 2 Cu", 0.03], ["O to 2 Cu (×2); C to 2 Cu; C to 1 Cu", 0.04]], "structure_Å": "O1 0.00 0.00 1.98; C2 -0.96 0.87 2.02; C3 -2.33 0.54 1.59; C4 -3.40 0.19 2.42; O5 -4.53 -0.27 2.04; C6 -3.32 0.36 3.95; F7 -4.11 1.40 4.34; F8 -2.07 0.61 4.40; F9 -3.76 -0.75 4.58; C10 -0.61 2.25 2.22; F11 0.58 2.53 2.79; F12 -1.54 3.11 2.71; Cu(s) 0.52 -0.50 0.11; Cu(s) -0.71 1.93 0.07; Cu(s) -2.11 -0.57 -0.05; Cu(s) -3.26 1.73 0.09; Cu(s) -4.70 -0.51 0.07"}, "run_times": ["a search for a fragment's poses with the learned potential PET-MAD (112 atoms): 1,072 s on 16 vCPUs (AMD EPYC).", "relaxations with a learned potential, and not DFT (112 atoms): 35 s on one shared H100.", "rev-vdW-DF2 relaxation of a slab, 5 runs (100 to 112 atoms): 52 to 1,138 s each on 16 vCPUs (AMD EPYC, Intel Xeon).", "rev-vdW-DF2 single point on a slab, with a search for lower electronic states, 4 runs (100 to 112 atoms): 39 to 812 s each on 16 vCPUs (AMD EPYC, Intel Xeon).", "r²SCAN+rVV10 single point on a slab, with a search for lower electronic states, 2 runs (100 to 112 atoms): 264 to 363 s each on 16 vCPUs (AMD EPYC).", "optB88-vdW single point on a slab, with a search for lower electronic states, 2 runs (100 to 112 atoms): 104 to 194 s each on 16 vCPUs (AMD EPYC, Intel Xeon).", "RPBE single point on a slab, with a search for lower electronic states, 2 runs (100 to 112 atoms): 118 to 130 s each on 16 vCPUs (AMD EPYC, Intel Xeon).", "rev-vdW-DF2 force constants of an adsorbate by finite differences in the DFT code, 2 runs (112 atoms): 2,096 to 5,008 s each on 16 vCPUs (Intel Xeon)."]}